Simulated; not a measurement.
{"step": "Ti(cyclo[CCHCHCHCH])(N(CH3)2)3* → Ti(N(CH3)2)3* + cyclo[CCHCHCHCH]*", "face": "C54-TiSi₂(111)", "about": "Part of a network of reactions for the thermal atomic layer deposition of TiSi2 on itself. The slab was cut from the crystal at rev-vdW-DF2's lattice (a = 4.805, b = 8.267, c = 8.541 Å), and is 6.9 Å thick, with its lowest 42% of atoms held and Si outermost. In rev-vdW-DF2 it had the lowest surface energy of 26 endings of 9 low-index faces that aren't polar, each in its smallest cell, at chemical potentials midway between those of the film's equilibria with its two neighbouring solids. In rev-vdW-DF2's tests of this slab with Cl, CO and an adatom, a finer k-mesh than the energies' moved an energy of adsorption by up to 0.01 eV (1.1%), a wider cell (where the site was the same) by 0.006 eV (0.5%), and more held layers by 0.04 eV (3.5%), where the percentages are of those energies' mean size. The film is taken to be this form of the crystal, though it may grow in another, or be amorphous.", "method": "Plane-wave PAW DFT in our DFT code. rev-vdW-DF2 made the structures and vibrations, from starts that learned potentials proposed, and r²SCAN+rVV10, optB88-vdW and RPBE are single points on those structures. optB88-vdW is close kin to rev-vdW-DF2, so their agreement shows little, and RPBE has no dispersion, so it binds large fragments too weakly. A star marks what is adsorbed. Each fragment is alone in its cell on a clean face, where a film that grows is crowded and rough. Energies are electronic, with no zero-point energy unless they say so. The slab is Ti32Si64, with its lowest 40 atoms held, in a cell of 1.82 nm² by 27.5 Å, with a dipole correction. Its k-mesh is 2×2 shifted for structures and 2×2 shifted for energies, which are extrapolated from a Gaussian smearing of 0.2 eV. Each energy had a search for lower electronic states. rev-vdW-DF2's also tested for a magnet, and the other methods have spin only where it found one. Wavenumbers are with the slab held still, so by the reduced mass the stretch of a bond to one of its atoms is too low, by up to about half where that atom is much the lighter. Reactants and products are each at their lowest found, and apart, from runs that aren't among those timed here. Atoms count as bonded within 1.22 times the sum of their covalent radii plus 0.1 Å, and hollows of different stacking aren't told apart.", "search": "The learned potential PET-MAD began 32 scans, and refined the lowest, which it also tried at 24 other places. Another learned potential climbed from 32 copies of the lowest tops. DFT tried 2 of the lowest paths, and a lower one may exist. Moves between sites and conformers are taken to be faster than the step. One calculator jumped between all these structures, which is the likely cause of any warning on its trajectory's energy.", "known_errors": ["Against 15 barriers of small molecules on Ru, Rh, Ir and NiAl, derived from measurements (three are those of functionals that match molecular beams, one of them RPBE), the mean absolute error was 0.41 eV (46% of the mean size) in rev-vdW-DF2, 0.50 (55%) in r²SCAN+rVV10, 0.35 (39%) in optB88-vdW and 0.16 (18%) in RPBE. On average rev-vdW-DF2 put the 7 from the gas 0.56 eV (77%) too low, the 5 splittings on the surface 0.29 eV (31%) too low and the 3 recombinations 0.28 eV (22%) too high. In rev-vdW-DF2, 29 differences between them of over 0.2 eV (0.87 on average) were 58% off, and 86% had the right sign. So rev-vdW-DF2 missed our pass mark (0.2 eV and 25%, with differences under 50% off and 85% right in sign). RPBE met it. Trends between faces are barely tested. No measured case had a halogen, a precursor or a large ligand, or was on Mo or a silicide.", "In all 26 whole reactions that were checked against tabulated enthalpies (of metal halides, carbonyls and RuO₄), all four methods put the way from the gaseous precursor to the film too far uphill, by a mean 1.6 to 1.9 eV a molecule (47% to 57% of the mean size). Their spread doesn't show this error, and how it's shared among the steps is unknown.", "A random 162 steps were searched again on PET-MAD alone, about three times as hard and from another seed. In rev-vdW-DF2 its top was over 0.1 eV lower (about 14% of a typical barrier) in 24, and that much higher in 11. Only 10 of the lower ones were converged saddles that lead to the products, and those were at most 0.5 eV lower.", "As a test of the program alone, VASP made r²SCAN+rVV10 single points on the same structures for 1099 steps of smaller fragments without spin. Its barriers differed from our DFT code's by a mean 0.004 eV (0.6% of their mean size), and by at most 0.03."], "outcome": "The top is a saddle that was converged on DFT's forces, with a negative curvature along its mode. DFT relaxations from its two sides gave the structures before and after it. Those could stop at 0.05 eV/Å, so either may be a shelf and no true minimum. It's the highest point of a path of several stages, not all of which DFT followed.", "top_above_the_reactants_eV": {"rev-vdW-DF2": 0.79, "r²SCAN+rVV10": 0.87, "optB88-vdW": 0.77, "RPBE": 1.11, "range": "0.34 eV, 38% of their mean size (0.10 eV without RPBE)"}, "reaction_energy_eV": {"rev-vdW-DF2": -0.19, "r²SCAN+rVV10": -0.13, "optB88-vdW": -0.13, "RPBE": 0.04, "range": "0.23 eV, 188% of their mean size (0.06 eV without RPBE)", "signs": "differ, but only by RPBE's"}, "rates": {"about": "By transition-state theory, at kT/h over the highest in free energy of the top and the two sides, with no tunnelling, diffusion or count of equivalent paths. Where two fragments meet, a constant is per site, and is to be multiplied by both coverages. The adsorbate's atoms vibrate harmonically on a rigid slab, with imaginary modes and those under 50 cm⁻¹ raised to that, which understates the entropy of what is loosely bound.", "°C": [200, 300, 400], "forward": {"rev-vdW-DF2_zero_point_change_to_the_top_eV": -0.06, "rev-vdW-DF2_prefactor_over_the_top_at_300_°C_per_s": "1.4e+12", "log10_rate_constant_per_s": {"rev-vdW-DF2": [4.4, 5.8, 6.7], "r²SCAN+rVV10": [3.5, 5.0, 6.1], "optB88-vdW": [4.5, 5.9, 6.9], "RPBE": [0.9, 2.9, 4.3], "range": [3.6, 3.0, 2.6], "range_without_RPBE": [1.0, 0.9, 0.8]}}, "backward": {"rev-vdW-DF2_zero_point_change_to_the_top_eV": -0.04, "rev-vdW-DF2_prefactor_over_the_top_at_300_°C_per_s": "4.8e+12", "log10_rate_constant_per_s": {"rev-vdW-DF2": [2.6, 4.4, 5.6], "r²SCAN+rVV10": [2.4, 4.2, 5.5], "optB88-vdW": [3.4, 5.0, 6.2], "RPBE": [1.7, 3.6, 5.0], "range": [1.7, 1.4, 1.2], "range_without_RPBE": [1.0, 0.8, 0.7]}}}, "in_rev-vdW-DF2": {"apart": {"Ti(cyclo[CCHCHCHCH])(N(CH3)2)3*": "Ti to 1 Si; N to 1 Si; C to 1 Si and 1 Ti", "Ti(N(CH3)2)3*": "Ti to 3 Si and 1 Ti; N to 1 Si (×2)", "cyclo[CCHCHCHCH]*": "C to 1 Si and 1 Ti; C to 1 Ti (×4)"}, "along_the_path": {"before": {"eV_against_the_top_on_the_structures_mesh": -0.22, "parting_Ti1–C30_Å": 2.36, "bonded": "Ti to 2 Si and 1 Ti; N to 1 Si (×2); C to 1 Si"}, "top": {"eV_against_the_top_on_the_structures_mesh": 0.0, "parting_Ti1–C30_Å": 3.32, "bonded": "Ti to 3 Si and 1 Ti; N to 1 Si (×2); C to 1 Si and 1 Ti"}, "after": {"eV_against_the_top_on_the_structures_mesh": -0.36, "parting_Ti1–C30_Å": 4.91, "bonded": "Ti to 3 Si and 1 Ti; N to 1 Si (×2); C to 1 Si and 1 Ti; C to 1 Si"}}, "at_the_top": {"bonds_to_the_slab_Å": {"Ti1–Si(s)": [2.79, 2.92, 2.98], "Ti1–Ti(s)": [2.79], "N15–Si(s)": [1.9], "N24–Si(s)": [1.89], "C29–Si(s)": [1.9], "C29–Ti(s)": [2.5]}, "own_bonds_Å": {"Ti1–N6": 1.89, "C2–N6": 1.44, "Ti1–C7": 2.54, "N6–C7": 1.46, "Ti1–N15": 2.19, "C11–N15": 1.48, "N15–C16": 1.48, "Ti1–N24": 2.25, "C20–N24": 1.48, "N24–C25": 1.48, "C29–C30": 1.45, "C30–C32": 1.4, "C32–C34": 1.41, "C29–C36": 1.43, "C34–C36": 1.4}, "bader_charge_e": -1.5, "bader_charges_e": {"Ti1": 1.54, "C2": 0.35, "N6": -1.07, "C7": 0.3, "C11": 0.28, "N15": -1.37, "C16": 0.29, "C20": 0.3, "N24": -1.36, "C25": 0.29, "C29": -0.85, "C30": -0.18, "C32": -0.08, "C34": -0.06, "C36": -0.08}, "work_function_eV": {"clean": 4.68, "with_it": 3.73}, "d_band_centre_of_the_bonded_atoms_when_clean_eV": 1.13, "largest_move_of_a_slab_atom_Å": 0.35, "wavenumbers_cm-1": "64i 56 65 70 93 117 126 130 140 144 160 165 167 193 197 201 218 227 232 238 245 251 258 267 287 288 297 304 327 338 360 438 442 487 492 542 579 591 690 716 802 821 839 859 880 882 886 1010 1012 1027 1038 1041 1043 1046 1069 1071 1088 1090 1095 1127 1129 1131 1147 1174 1194 1199 1227 1274 1312 1376 1382 1386 1388 1403 1408 1411 1414 1416 1417 1420 1422 1428 1429 1435 1437 1441 1447 1451 1471 2799 2864 2888 2895 2898 2899 2902 2903 2913 2953 2955 2960 2973 3002 3012 3023 3074 3078 3080 3095 3112 3120", "structure_Å": "Ti1 0.00 0.00 1.73; C2 0.61 -2.88 3.04; H3 1.61 -3.06 3.47; H4 0.56 -3.39 2.07; H5 -0.14 -3.34 3.71; N6 0.37 -1.46 2.87; C7 0.22 -0.77 4.14; H8 1.15 -0.79 4.75; H9 -0.60 -1.19 4.76; H10 -0.03 0.31 4.00; C11 2.14 1.98 2.96; H12 1.33 2.70 2.83; H13 2.14 1.62 4.01; H14 3.10 2.50 2.79; N15 2.00 0.84 2.04; C16 3.03 -0.17 2.38; H17 4.04 0.28 2.31; H18 2.99 -1.02 1.69; H19 2.88 -0.54 3.41; C20 -3.11 0.53 2.83; H21 -3.05 1.58 2.53; H22 -4.16 0.20 2.69; H23 -2.86 0.45 3.90; N24 -2.20 -0.33 2.04; C25 -2.49 -1.74 2.41; H26 -1.89 -2.43 1.81; H27 -2.27 -1.90 3.48; H28 -3.56 -1.96 2.24; C29 -0.13 3.79 1.10; C30 -1.18 3.10 1.83; H31 -1.91 2.45 1.34; C32 -1.22 3.58 3.15; H33 -1.93 3.28 3.92; C34 -0.20 4.55 3.28; H35 0.04 5.10 4.19; C36 0.49 4.65 2.06; H37 1.42 5.19 1.93; Ti(s) -0.07 0.40 -1.03; Si(s) 0.67 -1.89 -0.47; Si(s) 2.13 1.28 0.20; Si(s) -2.30 -0.11 0.16; Ti(s) -0.53 5.25 -0.88; Si(s) 0.41 2.90 -0.49"}}, "notes": ["Whatever has over nine atoms other than H is in a wider cell than the rest. Each energy is taken against its own cell's clean slab."], "doubts": ["Some of these results are doubtful; see the notes after them."], "notes_on_the_results": {"doubts": ["Ti(cyclo[CCHCHCHCH])(N(CH3)2)3* moves an atom of the slab by 0.86 Å, so it doesn't simply lie on the face as that was cut.", "cyclo[CCHCHCHCH]* moves an atom of the slab by 1.14 Å, so it doesn't simply lie on the face as that was cut."]}, "run_times": ["a search for a fragment's poses with the learned potential PET-MAD (133 atoms): 2,332 s on 16 vCPUs (AMD EPYC).", "a search for a step's saddles with the learned potential PET-MAD (133 atoms): 3,078 s on 16 vCPUs (AMD EPYC).", "rev-vdW-DF2 search for a saddle and its ends in our DFT code, with the learned potential PET-MAD choosing the steps, 2 runs (133 atoms): 301 to 1,700 s each on 16 vCPUs (AMD EPYC).", "rev-vdW-DF2 relaxation of a slab in our DFT code (96 atoms): 48 s on 16 vCPUs (AMD EPYC).", "rev-vdW-DF2 single point on a slab in our DFT code, with a search for lower electronic states, 3 runs (96 to 133 atoms): 40 to 444 s each on 16 vCPUs (AMD EPYC, Intel Xeon).", "r²SCAN+rVV10 single point on a slab in our DFT code, with a search for lower electronic states, 2 runs (96 to 133 atoms): 135 to 271 s each on 16 vCPUs (AMD EPYC, Intel Xeon).", "optB88-vdW single point on a slab in our DFT code, with a search for lower electronic states, 2 runs (96 to 133 atoms): 49 to 57 s each on 16 vCPUs (AMD EPYC).", "RPBE single point on a slab in our DFT code, with a search for lower electronic states, 2 runs (96 to 133 atoms): 27 to 71 s each on 16 vCPUs (AMD EPYC, Intel Xeon).", "searches for saddles and their ends with a learned potential, and not DFT (133 atoms): 39 s on one shared H100.", "rev-vdW-DF2 force constants of an adsorbate by finite differences in our DFT code, 7 runs (133 atoms): 621 to 2,409 s each on 16 vCPUs (AMD EPYC, Intel Xeon)."]}